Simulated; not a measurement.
{"material": "amorphous Al₀.₆Zr₀.₄O₁.₇ on InAlAs₂", "family": "amorphous insulators on silicon, germanium and other cubic channels", "design": {"channel": "InAlAs2", "host": "Al", "guest": "Zr", "share": 0.4, "nitrogen": 0}, "what": "one cell of amorphous Al₀.₆Zr₀.₄O₁.₇", "formula": "Al24Zr16O68", "method": "Quenched from the melt with the learned potential PET-MAD, which also gave the vibrations, and relaxed with its cell in r²SCAN (our DFT code). The gap with vibrations is from one snapshot, so its difference from the gap at rest is noisy. A gap is at Γ. It passes over one filled level for every 20 anions, and up to as many empty ones that are spread over fewer than ten atoms. The optical permittivity is from r²SCAN in VASP.", "check_against_measurements": {"summary": "This method failed its check, against internal photoemission from one group on 12 channels and photoemission from seven groups on silicon. Between channels, a change in the insulator's conduction edge over the channel's valence edge was 0.68 eV off (root mean square), where 0.5 was allowed and predicting no change gives 0.70. A change of insulator was 0.69 eV off for electrons, against 0.64, and 0.87 for holes, against 0.92. Without silica, both were about twice as far off as predicting no change. Against internal photoemission, the conduction edges of insulators other than silica lay 0.5 eV too low on silicon, on average, and 0.5 eV too high on germanium. Barriers for holes were 0.7 eV too high on average, and Al₂O₃'s and HfO₂'s on silicon 0.9 to 2.3 eV too high. Nine of the alloy channels weren't compared, SiGe among them. The channel's gap, which the barrier for electrons subtracts, is unchecked, as are the density, the permittivity and the bonds.", "properties": {}}, "caveats": ["By our own rule, a cell is partly crystallised if its cations' strongest Bragg peak is over half a perfect crystal's. Glassy ones have 0.15 to 0.4 of it, and some lie between.", "The hybrid's gaps of these glasses can miss those of real films by about 2 eV either way. Silica's is 9.9 eV against a measured 8.9 (Afanas'ev and Stesmans, 2000)."], "quench_ps": 14.7, "partly_crystallised": false, "density_g_cm3": 3.747, "optical_permittivity_zz": 3.236, "gap_ev": {"r2scan": 4.556, "hse06": 5.736, "dielectric_dependent_pbe0": 6.903, "dielectric_dependent_pbe0_with_vibrations": 6.74}, "cations": {"Al": {"anions_around": 4.208, "median_bond_angstrom": 1.772}, "Zr": {"anions_around": 6.312, "median_bond_angstrom": 2.129}}, "largest_force_left_ev_angstrom": 0.035, "structure_from_learned_potential": {"lattice_angstrom": [[11.248, 0.0, 0.0], [0.0, 11.248, 0.0], [0.0, 0.0, 11.248]], "sites_fractional": [["O", 0.584, 0.688, 0.3727], ["O", 0.3092, 0.6947, 0.3853], ["O", 0.0523, 0.2415, 0.1714], ["O", 0.6404, 0.5507, 0.5847], ["O", 0.3751, 0.5218, 0.5339], ["O", 0.6732, 0.9647, 0.1519], ["Zr", 0.219, 0.8052, 0.2921], ["Zr", 0.6299, 0.8457, 0.9798], ["Al", 0.7002, 0.9014, 0.5214], ["O", 0.6841, 0.2263, 0.9333], ["Al", 0.6376, 0.1063, 0.2084], ["O", 0.404, 0.8952, 0.3245], ["O", 0.3145, 0.8318, 0.7737], ["Zr", 0.6877, 0.6542, 0.7376], ["Zr", 0.3263, 0.7963, 0.9516], ["O", 0.7658, 0.6014, 0.1818], ["Al", 0.5059, 0.5494, 0.9295], ["Zr", 0.1821, 0.0365, 0.7657], ["O", 0.7466, 0.4828, 0.3911], ["O", 0.9624, 0.8686, 0.5954], ["Al", 0.3088, 0.5278, 0.0823], ["Al", 0.2211, 0.5401, 0.5633], ["Al", 0.8017, 0.0824, 0.4173], ["O", 0.4068, 0.6122, 0.1698], ["O", 0.9386, 0.0618, 0.3366], ["O", 0.9885, 0.3495, 0.7025], ["Al", 0.4517, 0.1708, 0.7824], ["O", 0.1809, 0.2018, 0.763], ["O", 0.8486, 0.822, 0.0886], ["O", 0.75, 0.9147, 0.3753], ["Al", 0.8782, 0.4611, 0.7007], ["O", 0.561, 0.9748, 0.5456], ["O", 0.2121, 0.4479, 0.6843], ["O", 0.9841, 0.5772, 0.0233], ["Zr", 0.5661, 0.5683, 0.2083], ["O", 0.3014, 0.0743, 0.1513], ["Al", 0.0923, 0.6857, 0.0477], ["O", 0.0686, 0.8143, 0.3992], ["O", 0.473, 0.7015, 0.9466], ["Al", 0.1175, 0.5396, 0.2868], ["O", 0.6515, 0.1211, 0.3669], ["O", 0.758, 0.9675, 0.9042], ["O", 0.2354, 0.6384, 0.9925], ["Zr", 0.8094, 0.5546, 0.9986], ["Al", 0.7365, 0.3553, 0.4812], ["Al", 0.8539, 0.5474, 0.2981], ["Al", 0.3406, 0.0389, 0.3018], ["O", 0.3949, 0.1447, 0.4], ["O", 0.5198, 0.3982, 0.2099], ["O", 0.866, 0.3772, 0.0289], ["Zr", 0.9962, 0.7051, 0.5295], ["O", 0.1657, 0.6861, 0.612], ["Al", 0.444, 0.7694, 0.4138], ["Zr", 0.0473, 0.3884, 0.0795], ["O", 0.4634, 0.2689, 0.6639], ["O", 0.4671, 0.9362, 0.9714], ["O", 0.5805, 0.078, 0.7627], ["O", 0.192, 0.9412, 0.5985], ["O", 0.6059, 0.7492, 0.1325], ["O", 0.5056, 0.142, 0.1346], ["O", 0.7833, 0.3616, 0.6302], ["O", 0.7285, 0.6999, 0.9159], ["Al", 0.2636, 0.8031, 0.6272], ["Al", 0.4056, 0.0752, 0.0272], ["O", 0.8825, 0.1096, 0.063], ["O", 0.5987, 0.8148, 0.7821], ["O", 0.1187, 0.375, 0.925], ["O", 0.5408, 0.5395, 0.7786], ["O", 0.2497, 0.0071, 0.9386], ["Zr", 0.4823, 0.918, 0.7013], ["O", 0.5824, 0.3306, 0.487], ["Al", 0.1341, 0.3506, 0.7717], ["Zr", 0.0656, 0.9835, 0.4675], ["O", 0.1143, 0.5492, 0.4428], ["O", 0.2619, 0.8466, 0.117], ["Zr", 0.7442, 0.8106, 0.2286], ["O", 0.6238, 0.4952, 0.0241], ["O", 0.71, 0.7581, 0.5771], ["O", 0.8503, 0.6793, 0.3905], ["O", 0.1951, 0.9932, 0.3438], ["Zr", 0.5252, 0.159, 0.5026], ["O", 0.797, 0.5177, 0.8195], ["O", 0.9792, 0.4758, 0.2533], ["Al", 0.7077, 0.6337, 0.469], ["O", 0.4116, 0.8004, 0.5687], ["Zr", 0.4972, 0.4441, 0.6191], ["O", 0.3653, 0.0556, 0.7209], ["O", 0.1146, 0.6793, 0.2072], ["O", 0.0508, 0.9878, 0.1261], ["O", 0.0071, 0.109, 0.5935], ["O", 0.7942, 0.015, 0.5664], ["Al", 0.7152, 0.1066, 0.8353], ["Al", 0.9133, 0.0073, 0.679], ["Zr", 0.5416, 0.3095, 0.061], ["Al", 0.8963, 0.236, 0.6283], ["O", 0.703, 0.2436, 0.1629], ["Al", 0.1949, 0.9837, 0.082], ["O", 0.8336, 0.2304, 0.4715], ["O", 0.4297, 0.2008, 0.9328], ["O", 0.0693, 0.8168, 0.9697], ["O", 0.4056, 0.444, 0.9889], ["O", 0.0036, 0.9836, 0.8109], ["Zr", 0.9335, 0.9385, 0.9821], ["Al", 0.9802, 0.1105, 0.1912], ["O", 0.8371, 0.1398, 0.744], ["Al", 0.7976, 0.2387, 0.0411], ["O", 0.1985, 0.4626, 0.1725], ["O", 0.8902, 0.5988, 0.6274]]}, "structure_after_r2scan": {"lattice_angstrom": [[11.402, 0.421, 0.032], [0.421, 11.228, -0.058], [0.032, -0.058, 11.076]], "sites_fractional": [["O", 0.5901, 0.6883, 0.3745], ["O", 0.3118, 0.7317, 0.4343], ["O", 0.0538, 0.2283, 0.1691], ["O", 0.6397, 0.5606, 0.586], ["O", 0.3742, 0.5233, 0.5517], ["O", 0.6763, 0.97, 0.1477], ["Zr", 0.2344, 0.7872, 0.2832], ["Zr", 0.6286, 0.8653, 0.9848], ["Al", 0.6984, 0.9041, 0.5256], ["O", 0.6823, 0.2325, 0.9369], ["Al", 0.6435, 0.1127, 0.2106], ["O", 0.418, 0.891, 0.319], ["O", 0.3085, 0.8358, 0.7583], ["Zr", 0.6723, 0.6622, 0.7429], ["Zr", 0.2826, 0.786, 0.936], ["O", 0.7612, 0.5989, 0.18], ["Al", 0.4983, 0.5587, 0.9326], ["Zr", 0.1778, 0.023, 0.7547], ["O", 0.758, 0.4818, 0.3965], ["O", 0.9688, 0.8663, 0.5869], ["Al", 0.305, 0.5331, 0.0982], ["Al", 0.221, 0.5338, 0.5717], ["Al", 0.8017, 0.0757, 0.419], ["O", 0.3784, 0.6283, 0.2024], ["O", 0.9359, 0.0521, 0.3321], ["O", 0.9788, 0.3426, 0.6959], ["Al", 0.4478, 0.1798, 0.7869], ["O", 0.1599, 0.1881, 0.7597], ["O", 0.8634, 0.8184, 0.0953], ["O", 0.7497, 0.9122, 0.3766], ["Al", 0.8735, 0.4632, 0.6826], ["O", 0.558, 0.9826, 0.5499], ["O", 0.1937, 0.4354, 0.6803], ["O", 0.9765, 0.5695, 0.027], ["Zr", 0.5572, 0.5923, 0.2063], ["O", 0.3102, 0.0761, 0.1474], ["Al", 0.0809, 0.6718, 0.0472], ["O", 0.0788, 0.8057, 0.3895], ["O", 0.4425, 0.7046, 0.9524], ["Al", 0.1184, 0.5295, 0.2846], ["O", 0.6524, 0.1223, 0.3701], ["O", 0.7625, 0.9679, 0.9046], ["O", 0.2247, 0.6231, 0.9917], ["Zr", 0.8047, 0.553, 0.9947], ["Al", 0.7348, 0.352, 0.4764], ["Al", 0.8533, 0.543, 0.2953], ["Al", 0.3417, 0.0317, 0.3027], ["O", 0.3902, 0.1403, 0.4008], ["O", 0.5302, 0.4223, 0.2172], ["O", 0.8668, 0.3733, 0.0293], ["Zr", 0.0071, 0.7014, 0.5225], ["O", 0.1683, 0.6851, 0.6178], ["Al", 0.4588, 0.7805, 0.4242], ["Zr", 0.0482, 0.3784, 0.0797], ["O", 0.4648, 0.2753, 0.6647], ["O", 0.4759, 0.9634, 0.9648], ["O", 0.5786, 0.0835, 0.7674], ["O", 0.204, 0.9357, 0.5792], ["O", 0.6039, 0.7616, 0.1359], ["O", 0.5091, 0.1631, 0.1477], ["O", 0.7738, 0.3632, 0.6301], ["O", 0.717, 0.702, 0.9254], ["Al", 0.2806, 0.7884, 0.5976], ["Al", 0.4227, 0.0949, 0.0389], ["O", 0.8833, 0.1067, 0.0603], ["O", 0.5956, 0.8253, 0.7929], ["O", 0.1122, 0.3652, 0.9215], ["O", 0.5401, 0.5425, 0.7827], ["O", 0.2251, 0.9832, 0.9298], ["Zr", 0.4739, 0.9271, 0.7108], ["O", 0.5838, 0.333, 0.4829], ["Al", 0.1205, 0.3397, 0.7656], ["Zr", 0.0708, 0.9743, 0.4587], ["O", 0.1306, 0.5496, 0.4387], ["O", 0.2685, 0.845, 0.1124], ["Zr", 0.751, 0.8051, 0.2294], ["O", 0.6219, 0.504, 0.0217], ["O", 0.7158, 0.7607, 0.5835], ["O", 0.8485, 0.6823, 0.3779], ["O", 0.1987, 0.9805, 0.3266], ["Zr", 0.5205, 0.1631, 0.5013], ["O", 0.8042, 0.5345, 0.8066], ["O", 0.9842, 0.4712, 0.2557], ["Al", 0.7217, 0.6333, 0.4753], ["O", 0.443, 0.799, 0.5827], ["Zr", 0.5096, 0.4465, 0.621], ["O", 0.3595, 0.0699, 0.7299], ["O", 0.121, 0.6692, 0.2053], ["O", 0.0574, 0.9807, 0.1188], ["O", 0.0025, 0.0983, 0.5901], ["O", 0.7899, 0.0126, 0.5697], ["Al", 0.7127, 0.1084, 0.8354], ["Al", 0.9127, 0.002, 0.6761], ["Zr", 0.546, 0.3237, 0.0668], ["Al", 0.8907, 0.2312, 0.629], ["O", 0.7074, 0.2465, 0.1682], ["Al", 0.2035, 0.9898, 0.0853], ["O", 0.8325, 0.2231, 0.4707], ["O", 0.429, 0.2175, 0.9399], ["O", 0.0747, 0.7987, 0.9595], ["O", 0.4112, 0.4555, 0.0039], ["O", 0.0026, 0.9718, 0.8066], ["Zr", 0.9393, 0.9335, 0.9793], ["Al", 0.9798, 0.1032, 0.1885], ["O", 0.8338, 0.1393, 0.7457], ["Al", 0.7985, 0.2406, 0.0415], ["O", 0.2024, 0.4475, 0.1717], ["O", 0.8991, 0.585, 0.5919]]}, "run_times": ["r²SCAN and HSE06 on the channel's crystal in our DFT code (8 atoms): 322 s on 16 vCPUs (Intel Xeon).", "melt, quench and vibrations of the glass with PET-MAD, 6 runs (108 atoms): 985 to 3,198 s each on 4 vCPUs (AMD EPYC, Intel Xeon).", "r²SCAN relaxation of the glass in our DFT code, 6 runs (108 atoms): 69 to 282 s each on 16 vCPUs (AMD EPYC, Intel Xeon).", "levels of the glass in our DFT code, once with HSE06 and twice with dielectric-dependent PBE0, 6 runs (108 atoms): 236 to 320 s each on 16 vCPUs (AMD EPYC).", "melt and quench of the insulator on the channel with PET-MAD, 10 runs (254 atoms): 1,048 to 1,678 s each on 16 vCPUs (AMD EPYC).", "r²SCAN relaxation of the stack in our DFT code, 10 runs (254 atoms): 205 to 710 s each on 16 vCPUs (AMD EPYC, Intel Xeon)."]}